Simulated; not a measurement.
{"formula": "Ir2CuB2", "space_group": "I4/mmm", "property": "plasma frequency and Fermi velocity", "method": {"name": "r²SCAN", "program": "The DFT code and BoltzTraP2 26.3.1", "known_error": "In our tests on 28 metals, its plasma frequencies missed the measured ones by 13% in the median and were mostly too high, most of all in the magnets Fe and FeSn, at 1.7 and 2.6 times the measured."}, "notes": ["BoltzTraP2 interpolated the bands from 335 irreducible k-points. The sums over the Fermi surface are at 300 K, without spin–orbit coupling. The plasma frequency is Drude's, unscreened. All electrons are taken to have one mean free path λ, which isn't calculated. Correlations that make electrons heavier are left out."], "structure": {"cell": {"a": 2.904, "c": 12.837}, "sites": [["Ir", "4e", 0, 0, 0.3714], ["Cu", "2a", 0, 0, 0], ["B", "4d", 0, 0.5, 0.25]], "relaxed_in": "r²SCAN", "starting_structure": "a calculated one from the Alexandria database"}, "values": {"plasma_frequency_eV": 4.28, "rms_fermi_velocity_1e5_m_per_s": 5.04, "resistivity_times_mean_free_path_1e-16_ohm_m2": 14.9, "lowest_plasma_frequency_eV": 1.35, "highest_plasma_frequency_eV": 5.16, "resistivity_times_mean_free_path_along_best_axis_1e-16_ohm_m2": 10.4, "resistivity_times_mean_free_path_along_worst_axis_1e-16_ohm_m2": 107}, "ground_state": {"method": "r²SCAN", "program": "dft", "energy_above_hull_meV_per_atom": 33, "magnetic_order": "none"}, "notes_on_the_results": {"notes": ["The plasma frequency is 5.16 eV in the ab plane and 1.35 along c, with a root mean square of 4.28. On their own k-mesh, these sums have 0.30 states per eV and atom at the Fermi level.", "The resistivity times λ is 10.4 × 10⁻¹⁶ Ω m² in the ab plane and 107 along c, with a harmonic mean of 14.9."]}, "run_times": {"this_property": ["r²SCAN single point with band energies, 3 runs (5 atoms, 800 k-points): from 9 s (bands at 157 k-points) to 12 s (bands at 320 k-points) on 4 vCPUs (AMD EPYC), summing to 32 s.", "BoltzTraP2, band interpolation and Boltzmann transport, 2 runs (5 atoms, 4 bands): 7 s (157 irreducible k-points) and 8 s (335 irreducible k-points) on 4 vCPUs (AMD EPYC).", "Together these used 3.1 vCPU-minutes."]}}